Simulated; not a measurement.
{"formula": "Sc4FePt3", "space_group": "P4/mmm", "property": "magnetic ordering temperature, exchange couplings and magnons", "method": {"name": "r²SCAN linear response, with a classical Monte Carlo", "program": "The DFT code and UppASD 6.0.2"}, "notes": ["The spins are turned slightly, with all the electrons free to relax, and the energy is mapped on E = −Σ J e·e over pairs of unit vectors, so a positive J favours parallel spins.", "The Curie–Weiss temperature is much rougher than an ordering temperature, and can have the wrong sign where couplings compete.", "A coupling's neighbours are the number of such pairs that an atom of its first site has, on average.", "An element's sites are numbered as they come in the structure.", "The values leave out spin–orbit coupling.", "The remaining notes are on the crystal's structure and ground state.", "r²SCAN puts the magnetic metals Cr, Fe and Co too low in energy beside many of their compounds, so one that has been made can seem unstable, most of all where that element is among its competing phases.", "r²SCAN can give a metal moments that are too large, or that the real one lacks, and can choose the wrong order."], "caution": "Some of these results are doubtful; see the notes after them.", "structure": {"cell": {"a": 3.292, "c": 12.83}, "sites": [["Sc", "2g", 0, 0, 0.1213], ["Sc", "2g", 0, 0, 0.3734], ["Fe", "1c", 0.5, 0.5, 0], ["Pt", "1d", 0.5, 0.5, 0.5], ["Pt", "2h", 0.5, 0.5, 0.2514]], "relaxed_in": "r²SCAN", "starting_structure": "a guess, made by putting other elements into a known structure and scaling its cell"}, "values": {"curie_temperature_K": 715, "mean_field_temperature_K": 974, "curie_weiss_temperature_K": 974, "model_keeps_the_order": true, "magnon_bandwidth_meV": 575, "mean_spins_with_what_they_induce_μB": {"Fe": 1.42}, "chief_couplings": [{"pair": "Fe–Fe", "distance_Å": 3.29, "neighbours": 4, "J_meV": 46.2}, {"pair": "Fe–Fe", "distance_Å": 4.66, "neighbours": 4, "J_meV": 2.1}, {"pair": "Fe–Fe", "distance_Å": 6.58, "neighbours": 4, "J_meV": 8.4}, {"pair": "Fe–Fe", "distance_Å": 7.36, "neighbours": 8, "J_meV": -0.8}, {"pair": "Fe–Fe", "distance_Å": 12.83, "neighbours": 2, "J_meV": 12.9}]}, "ground_state": {"method": "r²SCAN", "program": "dft", "energy_above_hull_meV_per_atom": 78, "magnetic_order": "ferromagnetic"}, "notes_on_the_results": {"notes": ["In this calculation it is a metal. The moment on Sc1 (0.37 μB) counts as induced, and not as a spin. Induced moments are by Hirshfeld's partitioning.", "All of one atom's couplings add up to: Fe +252 meV. The model fades them out between 12 and 24 Å, and each sum is of the faded ones, though the chief couplings are given whole.", "In the model this order is stable against every small turn, so no spiral, canting or other order lies lower.", "The magnons are from linear spin-wave theory without anisotropy, and the stiffness D of ħω = Dq² is 1820 meV Å², the geometric mean of three principal values that run from 1400 to 3100. That is an exchange stiffness A of 7.4 pJ/m. But the long waves depend too much on distant couplings for that to be given as a value. The higher magnons would be broadened by the electrons' spin flips.", "The response is on a k-mesh of 648 points, with a smearing of 0.1 eV.", "A metal's distant couplings converge slowly. In our test on 142 metals of up to 16 atoms, by the force theorem, a k-mesh 1.5 times as fine, with the couplings faded out by 36 Å, changed the mean-field temperature by a median 1%. It changed those stiffnesses and magnon speeds that we would give as values by a median 3%, and one in ten by over 14%, and it reversed the order's stability against small turns in 9 of the metals."]}, "run_times": {"this_property": ["r²SCAN single point (8 atoms, 128 k-points, spin-polarised, light settings): 10 s on 4 vCPUs (AMD EPYC).", "r²SCAN single point with exchange couplings (8 atoms, 648 k-points, spin-polarised): 10 min on 4 vCPUs (Intel Xeon).", "UppASD, classical Heisenberg Monte Carlo temperature scan with the model's ground state and spin waves (1 spin and 209 couplings per cell, supercells of some thousands of spins): 4.0 min on 2 vCPUs (AMD EPYC).", "Together these used 49 vCPU-minutes."]}}